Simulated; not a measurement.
{"formula": "Ta2MoTe2S4", "space_group": "P3m1", "property": "plasma frequency and Fermi velocity", "method": {"name": "r²SCAN+rVV10", "program": "The DFT code and BoltzTraP2 26.3.1", "known_error": "In our tests on 28 metals, its plasma frequencies missed the measured ones by 13% in the median and were mostly too high, most of all in the magnets Fe and FeSn, at 1.7 and 2.6 times the measured."}, "notes": ["BoltzTraP2 interpolated the bands from 920 irreducible k-points. The sums over the Fermi surface are at 300 K, without spin–orbit coupling. The plasma frequency is Drude's, unscreened. All electrons are taken to have one mean free path λ, which isn't calculated. Correlations that make electrons heavier are left out.", "These are the figures of the magnetic order that is given, and can change much with that order.", "The remaining notes are on the crystal's structure and ground state.", "The magnetic orders were compared without spin–orbit coupling, which is strong on Ta, and can change which is lowest."], "caution": "The crystal's structure or ground state is in some doubt; see the notes after the results.", "values": {"plasma_frequency_eV": 1.79, "rms_fermi_velocity_1e5_m_per_s": 2.12, "resistivity_times_mean_free_path_1e-16_ohm_m2": 38.9, "lowest_plasma_frequency_eV": 0.22, "highest_plasma_frequency_eV": 2.19, "resistivity_times_mean_free_path_along_best_axis_1e-16_ohm_m2": 26.2, "resistivity_times_mean_free_path_along_worst_axis_1e-16_ohm_m2": null, "spin_polarisation_of_current_percent": 17}, "structure": {"cell": {"a": 3.381, "c": 20.026}, "sites": [["Ta", "1a", 0, 0, 0], ["Ta", "1b", "1/3", "2/3", 0.3053], ["Mo", "1a", 0, 0, 0.6379], ["Te", "1b", "1/3", "2/3", 0.5447], ["Te", "1b", "1/3", "2/3", 0.7309], ["S", "1a", 0, 0, 0.2288], ["S", "1a", 0, 0, 0.3824], ["S", "1b", "1/3", "2/3", 0.0766], ["S", "1b", "1/3", "2/3", 0.9229]], "relaxed_in": "r²SCAN+rVV10", "starting_structure": "a calculated one from the Alexandria database"}, "ground_state": {"method": "r²SCAN+rVV10", "program": "dft", "energy_above_hull_meV_per_atom": 51, "magnetic_order": "ferromagnetic", "kind_of_order_is_decided_in_this_method": false}, "notes_on_the_results": {"notes": ["The plasma frequency is 2.19 eV in the ab plane and 0.22 along c, with a root mean square of 1.79.", "The resistivity times λ is 26.2 × 10⁻¹⁶ Ω m² in the ab plane and 1300 along c, with a harmonic mean of 38.9. A product of over 999 isn't given as a value, since it is only rough, and the k-mesh's noise can make it far too low.", "The mean plasma frequency is 1.37 eV for the majority spin and 1.16 eV for the minority spin, which add in squares. In these sums the two spins have 0.17 and 0.44 states per eV and atom, with root-mean-square velocities of 3.06 and 1.61 × 10⁵ m/s. With one relaxation time, the current's spin polarisation is 17%, in favour of the majority spin.", "The remaining notes are on the crystal's structure and ground state.", "The magnetic order is undecided, since the lowest states are too close to rank with confidence. DFT often gives a metal weak moments that the real one lacks, so this one's may not be real."]}, "run_times": {"this_property": ["r²SCAN+rVV10 single point with band energies, 7 runs (9 atoms, 450 k-points, spin-polarised): from 24 s (bands at 48 k-points) to 1.8 min (bands at 920 k-points) on 16 vCPUs (AMD EPYC), summing to 6.6 min.", "BoltzTraP2, band interpolation and Boltzmann transport, 4 runs (9 atoms, 6 bands): from 4 s (150 irreducible k-points) to 11 s (920 irreducible k-points) on 4 vCPUs (AMD EPYC), summing to 24 s.", "Together these used 1.8 vCPU-hours."]}}